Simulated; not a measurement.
{"formula": "Rb4YAc3O8", "space_group": "R-3m", "property": "band gap", "method": {"name": "HSE06, without phonons or spin–orbit coupling, but for the values that name the coupling", "program": "dft", "known_error": "In our tests on crystals other than halides to which it gave 4 to 6 eV, HSE06 missed 14 measured band gaps by 0.4 eV on average, nearly always too narrow, and 28 edges of absorption by as much, either way."}, "notes": ["Whether the gap is direct is left open, since the calculated cell is nearly 4 copies of a smaller one, whose bands it folds together.", "The change that spin–orbit coupling makes to the gap is from HSE06 made self-consistent with it."], "structure": {"cell": {"a": 7.554, "c": 19.709}, "sites": [["Rb", "3a", 0, 0, 0], ["Rb", "9e", 0.5, 0, 0], ["Y", "3b", 0, 0, 0.5], ["Ac", "9d", 0.5, 0, 0.5], ["O", "6c", 0, 0, 0.2298], ["O", "18h", 0.1569, 0.8431, 0.5606]], "relaxed_in": "r²SCAN", "starting_structure": "a calculated one from the Alexandria database"}, "values": {"band_gap_eV": 4.19, "gap_type": null, "least_direct_gap_eV": null, "band_gap_with_spin_orbit_eV": 3.89}, "ground_state": {"method": "r²SCAN", "program": "dft", "energy_above_hull_meV_per_atom": 28, "band_gap_eV": 3.37, "band_gap_with_spin_orbit_eV": 3.1, "magnetic_order": "none"}, "run_times": {"this_property": ["HSE06 single point with band energies (16 atoms, 16 k-points, bands at 2 k-points): 22 s on 16 vCPUs (Intel Xeon).", "HSE06 single point (16 atoms, 16 k-points): 14 s on 16 vCPUs (Intel Xeon).", "HSE06+SOC single point (16 atoms, 16 k-points): 3.6 min on 32 vCPUs (Intel Xeon).", "Together these used 2.1 vCPU-hours."]}}